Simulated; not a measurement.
{"formula": "Na3LaY2Te6", "space_group": "C2/m", "property": "effective masses", "method": {"name": "r²SCAN+rVV10 without spin–orbit coupling or phonons, as the bare bands' conductivity masses, averaged over each edge's carriers at 300 K", "program": "The DFT code and BoltzTraP2 26.3.1", "known_error": "In our tests against HSE06 with spin–orbit coupling, r²SCAN's mean masses were 8% off for the electrons of 12 semiconductors and 13% off for the holes of nine, which were mostly too light."}, "notes": ["A carrier's mass is the harmonic mean over directions.", "The distance to the next band is the least at one k-point, among the states within 0.1 eV of the edge.", "Spin–orbit coupling on its heavy atoms can change the masses markedly.", "Coordinates of k are in the reciprocal axes of the conventional cell.", "The remaining notes are on the crystal's structure and ground state.", "The gap in r²SCAN+rVV10 is typically 20 to 30% too narrow, by our tests.", "With spin–orbit coupling a gap in r²SCAN+rVV10 is usually too narrow, so it needn't be nearer the real one than the gap without."], "values": {"electron_mass_mₑ": 0.5, "electron_masses_by_direction_mₑ": {"along a": 0.46, "along b": 0.46, "normal to the ab plane": 0.61}, "electron_density_of_states_mass_mₑ": 1.3, "effective_density_of_conduction_states_at_300_K_per_cm3": 3.7e+19, "conduction_bottom_at": "zone-boundary point k = (0, 1, 0)", "distance_to_the_next_conduction_band_eV": 0.23, "hole_mass_mₑ": 0.69, "hole_masses_by_direction_mₑ": {"along a": 0.52, "along b": 0.53, "normal to the ab plane": 1.9}, "hole_density_of_states_mass_mₑ": 1.2, "effective_density_of_valence_states_at_300_K_per_cm3": 3.4e+19, "valence_top_at": "Γ", "distance_to_the_next_valence_band_eV": 0.0}, "structure": {"cell": {"a": 7.742, "b": 13.415, "c": 7.864, "beta": 109.2}, "sites": [["Na", "2a", 0, 0, 0], ["Na", "4g", 0, 0.337, 0], ["La", "2d", 0, 0.5, 0.5], ["Y", "4h", 0, 0.1671, 0.5], ["Te", "4i", 0.2349, 0, 0.7388], ["Te", "8j", 0.2479, 0.1723, 0.2612]], "relaxed_in": "r²SCAN+rVV10", "starting_structure": "a calculated one from the Alexandria database"}, "ground_state": {"method": "r²SCAN+rVV10", "program": "dft", "energy_above_hull_meV_per_atom": 4, "magnetic_order": "none"}, "run_times": {"this_property": ["r²SCAN+rVV10 single point with band energies, 6 runs (12 atoms, 3×3×3 k-mesh): from 11 s (bands at 46 k-points) to 32 s (bands at 320 k-points) on 16 vCPUs (Intel Xeon), summing to 2.4 min.", "BoltzTraP2, band interpolation and Boltzmann transport (12 atoms, 6 bands, 814 irreducible k-points): 25 s on 4 vCPUs (Intel Xeon).", "Together these used 40 vCPU-minutes."]}}